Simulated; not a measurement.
{"formula": "Sr2PrPaBi4", "space_group": "P2/m", "property": "relaxed structure and formation energy", "method": {"name": "r²SCAN+rVV10", "program": "our DFT code", "known_error": "On compounds of Pa to Cm in our tests, with or without rVV10, it missed over 50 measured formation enthalpies by 0.07 to 0.08 eV per atom and 147 volumes by 2.2% on average. Its competing phases and elements may have used any of our builds. Put on one zero, their energies agreed within 0.13 meV per atom in nine of ten, but about one magnetic run in fifty ended in another state."}, "notes": ["A learned potential took the relaxation's first steps, and DFT finished it. No distortion of lower symmetry was looked for, except any that an order of spins or orbitals brings, so the crystal may be unstable against one.", "The values with spin–orbit coupling rest on a further run, with no atom moved. All the others leave it out. With Pa to Cm we haven't tested the coupling's effect on the formation energy against measurement, and it can differ much between functionals and between programs.", "The hull is built from a list of measured and predicted phases of these elements, in the same method. Most of those were relaxed by a learned potential and then loosely by DFT, which in a few left the potential's cell as it was.", "A label such as Sr1 counts that element's sites, in the structure's order.", "Our list of phases has no other structure of this formula, so none was compared.", "Few compounds of Pa have been made, so a missing competing phase is likelier than usual.", "Pr is calculated as trivalent, with its 4f electrons held in the core, so their moment and levels are left out. Its PAW file is pslibrary's, regenerated with an added f projector that was set by agreement with VASP.", "Holding 4f in the core leaves false steps in formation energy from one lanthanide to the next. The energy above the hull mostly cancels these steps. A frozen 4f shell overstates the lanthanides' contraction. In our r²SCAN tests against measured cells, insulators' volumes were typically 2% too large with Pr or Nd and 1 to 2% too small with Dy to Tm, against 0.5% too large with Y, La or Lu.", "Protactinium has no stable isotope, so this crystal is radioactive.", "In our tests on compounds of Th, Pa and U, spin–orbit coupling's change in the formation energy was up to 0.08 eV per atom more positive in VASP than in our DFT code.", "Without spin–orbit coupling, the gap in r²SCAN+rVV10 of a compound of Pb, Bi or Po can be far wider than the real one, as it is in PbTe and Bi₂Te₃.", "Its values with spin–orbit coupling are our DFT code's without it, plus the changes that VASP finds in r²SCAN, since our DFT code can't add it with our PAW files that hold 4f electrons in the core."], "caution": "Some of these results are doubtful; see the notes after them.", "values": {"formation_energy_eV_per_atom": -0.928, "energy_above_hull_meV_per_atom": 12, "band_gap_eV": 0.34, "gap_is_direct": false, "least_direct_gap_eV": 0.38, "density_g_per_cm3": 8.04, "volume_Å3_per_atom": 35.73, "magnetic_order_without_4f_moments": "none", "formation_energy_with_spin_orbit_eV_per_atom": -0.922, "dimensions_of_bonding": 3, "is_polar": false, "nearest_neighbours_Å": {"Pa–Bi": 3.11, "Pr–Bi": 3.25, "Sr–Bi": 3.34}, "neighbours": {"Sr1": "6 Bi (4 at 3.45 and 2 at 3.46 Å) [octahedron, angles 85 to 95°]", "Sr2": "6 Bi (2 at 3.34 and 4 at 3.35 Å) [octahedron, angles 84 to 96°]", "Pr": "6 Bi (2 at 3.25 and 4 at 3.26 Å) [octahedron, angles 85 to 95°]", "Pa": "6 Bi (2 at 3.11 and 4 at 3.15 Å) [octahedron, angles 85 to 95°]", "Bi1": "1 Pa at 3.11 Å, 2 Pr at 3.26 Å and 3 Sr (2 at 3.35 and 1 at 3.46 Å)", "Bi2": "2 Pa at 3.15 Å, 1 Pr at 3.25 Å and 3 Sr (1 at 3.34 and 2 at 3.45 Å)"}, "lowest_mixture_of_other_formulas": [{"formula": "Sr2PaBi3", "space_group": "Fddd", "share_of_atoms": 0.75, "formation_energy_eV_per_atom": -0.846, "structure_is_from": "Alexandria"}, {"formula": "PrBi", "space_group": "Fm-3m", "share_of_atoms": 0.25, "formation_energy_eV_per_atom": -1.219, "structure_is_from": "the Materials Project"}], "energy_above_that_mixture_meV_per_atom": 12}, "structure": {"cell": {"a": 8.004, "b": 4.648, "c": 8.131, "beta": 109.1}, "sites": [["Sr", "1a", 0, 0, 0], ["Sr", "1e", 0.5, 0.5, 0], ["Pr", "1f", 0, 0.5, 0.5], ["Pa", "1g", 0.5, 0, 0.5], ["Bi", "2m", 0.2565, 0, 0.7301], ["Bi", "2n", 0.269, 0.5, 0.275]], "relaxed_in": "r²SCAN+rVV10", "before_relaxation": {"source": "a calculated one from the Alexandria database", "space_group": "P2/m", "cell": {"a": 8.076, "b": 4.687, "c": 8.208, "beta": 109.06}, "sites": [["Sr", "1a", 0, 0, 0], ["Sr", "1e", 0.5, 0.5, 0], ["Pr", "1f", 0, 0.5, 0.5], ["Pa", "1g", 0.5, 0, 0.5], ["Bi", "2m", 0.2563, 0, 0.7289], ["Bi", "2n", 0.2697, 0.5, 0.2764]]}}, "notes_on_the_results": {"notes": ["With a gap as narrow as this crystal's, r²SCAN+rVV10 can put the wrong valley lowest, as it does in Ge.", "The formation energy is relative to fcc Sr (ferromagnetic in r²SCAN+rVV10, unlike the real metal; the moments lower that metal by about 8 meV per Sr atom), double hcp Pr, tetragonal Pa and rhombohedral Bi.", "No lower state came from starting with parallel or opposed spins.", "The band gap is indirect, from the zone-boundary point k = (0.5, 0, −0.5) to Γ. The least direct gap lies at Γ. The calculation leaves out spin–orbit coupling, which may narrow or close its gap. In our tests on 266 insulators with bismuth, it took 0.45 eV off the gap in the median, and up to 1.7. Here k is in the reciprocal axes of the conventional cell.", "In VASP's r²SCAN, any gap with spin–orbit coupling is at most 0.03 eV. That doesn't show what the gap in our DFT code's r²SCAN+rVV10 would be with the coupling."]}, "run_times": {"relaxation_and_ground_state": ["The learned potential PET-OMat, first guess at the structure, which DFT may not use (8 atoms): 8 s on 4 vCPUs (AMD EPYC).", "Our DFT code, r²SCAN+rVV10 single point, 7 runs (8 atoms): from 10 s (48 k-points, light settings) to 24 s (32 k-points, spin-polarised) on 4 vCPUs (Intel Xeon), summing to 1.8 min.", "Our DFT code, r²SCAN+rVV10 single point, 7 runs (16 atoms, 24 k-points, spin-polarised, light settings): 8 to 17 s each on 16 vCPUs, summing to 90 s.", "Our DFT code, r²SCAN+rVV10 relaxation, 2 runs (8 atoms): 14 s (60 k-points, 5 steps) and 15 s (128 k-points, 4 steps) on 16 vCPUs (Intel Xeon).", "Our DFT code, r²SCAN+rVV10 single point with band energies (8 atoms, 80 k-points, bands at 137 k-points): 13 s on 16 vCPUs (Intel Xeon).", "Our DFT code, r²SCAN+rVV10 single point with band energies (8 atoms, 80 k-points, bands at 10 k-points): 15 s on 4 vCPUs (Intel Xeon)."]}}